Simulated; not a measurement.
{"formula": "Ca5NbN5", "space_group": "Cm", "property": "piezoelectric response", "method": {"name": "r²SCAN, from the Berry phases and stresses of strained cells, the Born charges and the vibrations at Γ, at 0 K", "program": "dft", "known_error": "In our tests of r²SCAN on three crystals like wurtzite, d₃₃ was 2 to 20% from the measured one, and a soft crystal's coefficients, or those whose electrons' and atoms' parts largely cancel, can be much further off."}, "notes": ["The coefficients are the independent ones of one domain, in Voigt's notation, with x along a and y in the plane of a and b. e is for a held strain, and d for a free crystal. Both change sign in the inverted crystal."], "structure": {"cell": {"a": 11.963, "b": 6.936, "c": 8.788, "beta": 100.24}, "sites": [["Ca", "2a", 0, 0, 0], ["Ca", "2a", 0.0966, 0, 0.6746], ["Ca", "2a", 0.3665, 0, 0.3343], ["Ca", "2a", 0.5064, 0, 0.0434], ["Ca", "4b", 0.1226, 0.2413, 0.3493], ["Ca", "4b", 0.2376, 0.2552, 0.0173], ["Ca", "4b", 0.3622, 0.261, 0.6572], ["Nb", "2a", 0.6081, 0, 0.7299], ["Nb", "2a", 0.871, 0, 0.2797], ["N", "2a", 0.1835, 0, 0.1551], ["N", "2a", 0.2468, 0, 0.541], ["N", "2a", 0.5573, 0, 0.5103], ["N", "2a", 0.7035, 0, 0.2029], ["N", "2a", 0.7745, 0, 0.8067], ["N", "2a", 0.9256, 0, 0.4987], ["N", "4b", 0.0487, 0.2764, 0.833], ["N", "4b", 0.4276, 0.2741, 0.1816]], "relaxed_in": "r²SCAN", "starting_structure": "a calculated one from the Materials Project"}, "values": {"largest_longitudinal_e_C_per_m2": 0.57, "largest_longitudinal_d_pC_per_N": 7.0, "largest_shear_d_pC_per_N": 10.9, "size_of_hydrostatic_d_pC_per_N": 1.3, "largest_longitudinal_g_mV_m_per_N": 48.0, "largest_thickness_coupling_k2_percent": 1.6, "largest_shear_thickness_coupling_k2_percent": 3.3, "largest_clamped_film_e31f_C_per_m2": 0.63, "largest_harvesting_figure_GPa": 2.8, "e_C_per_m2": {"e11": 0.54, "e12": -0.34, "e13": 0.04, "e15": -0.1, "e24": 0.13, "e26": -0.39, "e31": -0.04, "e32": 0.2, "e33": -0.08, "e35": 0.18}, "d_pC_per_N": {"d11": 5.5, "d12": -4.0, "d13": -0.3, "d15": -4.2, "d24": 4.7, "d26": -8.1, "d31": -1.0, "d32": 1.7, "d33": -0.8, "d35": 6.7}, "elastic_constants_GPa": {"C11": 149, "C12": 61.4, "C13": 58.9, "C22": 162, "C23": 58.1, "C33": 174, "C44": 38.2, "C55": 27.0, "C66": 52.0, "C15": 6.1, "C25": 4.1, "C35": 2.3, "C46": 5.9}}, "ground_state": {"method": "r²SCAN", "program": "dft", "energy_above_hull_meV_per_atom": 18, "magnetic_order": "none"}, "notes_on_the_results": {"notes": ["The longitudinal e is largest in size along (x, y, z) = (−0.97, 0.00, 0.25), at −0.57 C/m². Of that, −0.01 comes from the electrons with the atoms held, and −0.56 from the atoms' shifts, to which the vibration at 75 cm⁻¹ (74% Ca and 21% N, by kinetic energy) gives −0.32.", "A plate's most nearly longitudinal thickness vibration has a coupling k² of up to 1.6%, with the plate's normal along (x, y, z) = (−0.92, 0.00, 0.39). Along it, the static permittivity with the cell held is 16.0, and the stiffness against stretching is 132 GPa. A shear thickness vibration's k² is up to 3.3%, with the normal along (x, y, z) = (−0.77, 0.48, 0.41). Its motion is along (x, y, z) = (0.51, 0.84, −0.18), with an e of 0.46 C/m² in size and a stiffness at zero field of 43.6 GPa. The static permittivity along that normal is 16.1.", "In a film that its substrate holds in the plane, the transverse coefficient e₃₁,f, which is the charge on its faces for a stretch in the plane, is up to 0.63 C/m² in size, with the film's normal along (x, y, z) = (−0.91, 0.00, 0.42). With that normal, e₃₁,f is +0.63 C/m² for a stretch along (x, y, z) = (0.00, 1.00, 0.00), against +0.29 for one across that. Of the +0.63, +0.01 comes from the electrons with the atoms held, and +0.62 from the atoms' shifts. The harvesting figure e₃₁,f²/ε is up to 2.8 GPa, with the normal along (x, y, z) = (−0.90, 0.00, 0.44), where the film's relative permittivity is 16.2.", "In size, the largest longitudinal d is 7.0 pC/N, along (x, y, z) = (−0.88, 0.00, 0.47). The largest voltage coefficient g of a plate with electrodes on its faces, which is d over the free crystal's permittivity, both along its normal, is 48.0 mV m/N, along (x, y, z) = (−0.87, 0.00, 0.49). The largest shear coefficient of any cut is 10.9 pC/N in size, with the field along (x, y, z) = (−0.76, 0.51, 0.41), and the shear in a plane that contains the field. The hydrostatic coefficient, which is the polarisation that an equal pressure on all sides gives, is 1.3 pC/N in size.", "The remaining notes are on the crystal's structure and ground state.", "The crystal lies 18 meV per atom above another structure of this formula, one built by analogy with a form of Sr₅NbN₅, in space group Pbcm.", "At its size, the gap in r²SCAN is typically 20 to 40% too narrow, by our tests, and can be under half the real one."]}, "run_times": {"this_property": ["r²SCAN DFPT Γ-point phonons, permittivity and Born charges with their ground state (22 atoms, 72 k-points, further k-points of its own for the field's response): 4.1 min on 16 vCPUs (Intel Xeon).", "r²SCAN single point with Berry-phase polarisation, 9 runs (22 atoms, 100 k-points): 8 to 51 s each on 16 vCPUs, summing to 3.7 min.", "Together these used 2.1 vCPU-hours."]}}